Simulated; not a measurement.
{"formula": "CuCrO2", "space_group": "R-3m", "property": "relaxed structure and ground state", "method": {"name": "rev-vdW-DF2", "program": "VASP 6.6.1", "in_general": "The crystal is relaxed with density functional theory in VASP, a plane-wave PAW code, using rev-vdW-DF2, a nonlocal van der Waals functional, with spin. DFT starts from a learned potential's guess (PET-MAD or PET-OMat) where that lies near the starting structure, and from the starting structure too where the guess goes far. A few collinear magnetic orders are tried wherever a moment survives, and the relaxation keeps the starting symmetry unless such an order lowers it. All this is at 0 K, for perfectly ordered crystals, without zero-point energy, spin–orbit coupling or a Hubbard U. VASP gives the energies, forces and stresses, and our own optimiser moves the atoms and the cell, with the stress corrected for the finite cutoff.", "caveats": ["This functional's exchange is a GGA's, which makes a magnetic insulator's gap far too narrow, or closes it. In our test rev-vdW-DF2 gave NiCl₂ 1.0 eV, where HSE06 gave 4.2."]}, "notes": ["This functional's exchange is a GGA's, which makes a magnetic insulator's gap far too narrow, or closes it. In our test rev-vdW-DF2 gave NiCl₂ 1.0 eV, where HSE06 gave 4.2."], "caution": "Some of these results are doubtful; see the notes after them.", "values": {"volume_Å3_per_atom": 10.8, "density_g_per_cm3": 5.67, "formation_energy_eV_per_atom": -1.553, "band_gap_eV": 1.43, "least_direct_gap_eV": 1.57, "magnetic_order": "antiferromagnetic", "net_spin_moment_μB_per_formula_unit": 0.0, "largest_atomic_spin_moment_μB": 2.3}, "structure": {"cell": {"a": 2.938, "c": 17.343}, "sites": [["Cu", "3a", 0, 0, 0], ["Cr", "3b", 0, 0, 0.5], ["O", "6c", 0, 0, 0.1069]], "relaxed_in": "rev-vdW-DF2", "starting_structure": "a measured one from the Crystallography Open Database", "before_relaxation": {"space_group": "R-3m", "cell": {"a": 2.973, "c": 17.1}, "sites": [["Cu", "3a", 0, 0, 0], ["Cr", "3b", 0, 0, 0.5], ["O", "6c", 0, 0, 0.1079]]}}, "measured": ["Measured at an unlisted temperature: a = 2.973 Å and c = 17.100 Å (Zeitschrift für Kristallographie 211, 482, 1996; COD 8104066). The relaxed volume is 0.9% smaller. In the measured cell, the relaxed fractional coordinates put every atom within 0.02 Å of its measured place."], "notes_on_the_results": {"notes": ["Relaxed CuCrO₂: space group R-3m, 4 atoms in the primitive cell, 10.80 Å³ per atom, 5.67 g/cm³", "Neighbours: Cu has 2 O at 1.85 Å (180° apart) and 6 Cu at 2.94 Å. Cr has 6 O at 1.99 Å [CrO₆ octahedron, angles 85 to 95°]. O has 1 Cu at 1.85 Å and 3 Cr at 1.99 Å. The shortest Cr–Cr distance is 2.94 Å and Cu–Cr 3.35 Å.", "Formation energy: −1.553 eV per atom, from fcc Cu (space group Fm-3m), antiferromagnetic bcc Cr (space group Im-3m) and O₂ molecules.", "Magnetism: antiferromagnetic, with no net moment. Spins are opposed in 2/3 of the Cr–Cr pairs at 2.94 Å. The moments within atomic spheres, whose radii are about 0.4 of each atom's shortest bond and so grow with it, are Cr ±2.30 μB.", "This is the lowest state found from 11 collinear starts. On the structure relaxed from parallel spins, rougher runs with fewer k-points give the states these energies in meV per Cr, by the share of Cr–Cr pairs that are opposed: 2/3 at 2.99 Å, 1/3 at 5.18 Å and 1/3 at 5.95 Å, −27; this order (2/3 at 2.99 Å, 1/3 at 5.18 Å and 2/3 at 5.95 Å), −27; 2/3 at 2.99 Å, 1/3 at 5.18 Å and half at 5.95 Å, −26; 2/3 at 2.99 Å, 2/3 at 5.18 Å and half at 5.95 Å, −25; parallel, 0. With each relaxed and with the full k-points, this state lies 51 meV per Cr below parallel spins. The order that is lowest in the list has no final run to set against this one, so the pattern of the opposed spins is in doubt. The list leaves out further states, from −25 up.", "This order strains the crystal by up to 0.8% and shifts atoms by up to 0.04 Å, which is averaged out in the structure above.", "Band gap (rev-vdW-DF2): 1.43 eV, indirect. The least direct gap is 1.57 eV. That is in the zone of the magnetic cell, which is 4 times as large as the crystal's primitive cell and folds its bands."], "on_the_method": {"caveats": ["The order that is lowest in the list has no final run to set against this one, so the pattern of the opposed spins is in doubt."]}}, "run_times": {"this_calculation": ["VASP, rev-vdW-DF2 single point, 10 runs: from 15 s (4 atoms, 108 k-points, light settings) to 2.1 min (8 atoms, 256 k-points, spin-polarised) on 16 vCPUs, summing to 6.1 min.", "VASP, rev-vdW-DF2 single point, 8 runs (16 atoms, spin-polarised): from 57 s (64 k-points, light settings) to 4.1 min (128 k-points) on 32 vCPUs, summing to 13 min.", "The learned potential PET-OMat, finite-difference Hessian to precondition DFT's relaxation, 5 runs: from 7 s (4 atoms) to 9 s (16 atoms) on 4 vCPUs, summing to 42 s.", "VASP, rev-vdW-DF2 relaxation, 3 runs (spin-polarised): from 68 s (4 atoms, 108 k-points, 3 steps) to 3.4 min (8 atoms, 60 k-points, 5 steps) on 16 vCPUs (AMD EPYC), summing to 6.6 min.", "VASP, rev-vdW-DF2 relaxation, 2 runs (16 atoms, spin-polarised): 5.7 min (36 k-points, 5 steps) and 5.9 min (30 k-points, 6 steps) on 32 vCPUs.", "VASP, rev-vdW-DF2 single point with band energies (16 atoms, 128 k-points, bands at 230 k-points, spin-polarised): 12 min on 32 vCPUs (Intel Xeon).", "Together these used 23 vCPU-hours."]}}